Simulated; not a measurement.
{"material": "amorphous HfO₂", "defect": "interstitial Pt", "method": "These results are calculated by density functional theory, in the hybrid HSE06 unless a key names another functional. The film is modelled by 6 periodic cells, with no surface, which were chosen from 12 for a low energy and a wide gap. First the learned potential PET-MAD-S 1.6 quenched them from the melt at about 70 K/ps, with springs to keep hot anions from pairing. r²SCAN then aged each by keeping whichever of over 100 local disturbances lowered it, and r²SCAN+rVV10 relaxed it to zero stress. Plain r²SCAN then relaxed its atoms once more. Each site is a random hollow of a cell. The film only relaxes about the defect, and isn't melted or annealed with it, so an impurity that was there during growth may be bonded otherwise. The search can move the defect by a bond or more, and to another place at each charge. Our plane-wave PAW DFT code relaxed each charge at fixed volume and spin, first in r²SCAN (500 eV) from distorted starts and from the neighbouring charges' structures, and then in HSE06 (450 eV) from the best of those, at Γ. Spin–orbit coupling and zero-point motion are left out. Charged cells have Kumagai and Oba's correction, and vertical levels that of Gake et al., both in our own code, with the film's dielectric constants from perturbation theory in r²SCAN, at Γ in one to three of its cells.", "known_error": "In our tests, mostly on vacancies, H and main-group guests in oxides and nitrides, a site's thermodynamic level in HSE06 moved by 0.05 eV in VASP at the same structures (root mean square), by 0.2 in a cell four times as large, and by 0.2 with 60% more starts, which moved a mean of six sites by 0.1. Most hardly moved, and a few by 1 eV or more. Those starts moved HSE06's vertical levels by 0.4 eV, and formation energies in both HSE06 and r²SCAN by 0.2, apart from two sites in Si₃N₄. Where we compared them, HSE06's gaps of such cells lay from about 1.5 eV under measured ones (SiO₂ and AlN) to about 1 over (Nb₂O₅), so whether a level near an edge is in a real film's gap isn't settled.", "check_against_measurements": "In HSE06, eleven vertical levels in amorphous oxides were 0.9 eV from measured absorption, photoemission and detrapping energies (root mean square), which misses our bar of 0.6, though an absorption also has the attraction that these leave out. The error in a change was 1.2 eV, against 2.1 for predicting none. HSE06's thermodynamic levels in two silicate glasses failed against redox potentials in melts: under 80% of pairs were in order, and changes were worse than predicting none. A melt compensates each charge and these cells don't, and the errors follow the defect's charge, by about 1 eV for each unit.", "definitions": "A level is the Fermi level at which two relaxed charges are equal in energy, whatever barrier lies between them. A vertical level keeps the atoms of its first charge, and has no attraction between electron and hole. Each method's edges are its own highest filled and lowest empty levels of the same cell with nothing added. They can be tail states, and they and the film's own traps can lie on the miscoordinated atoms that a fast quench leaves. U is the level at which a charge gains an electron less that at which it loses one. It is given only at sites where every carrier is on or beside the defect, and the spin on the Pt changes in both steps with no bond between anions made or broken, so its mean needn't be the difference of the mean levels. A carrier counts as spread if under about half of it lies in a sphere of 15 atoms' volume. So small a cell can't hold a shallow, hydrogen-like state. A state with no unpaired electron is spin-restricted. Each method has its own state of each charge, which is the lowest that it found, except that one with a spread carrier has to be 0.7 eV lower to count, and one with a carrier trapped elsewhere 0.5 eV. Charges that weren't tried can be lower, as the film itself can trap further carriers. A bond is any contact within 0.45 Å of the covalent radii's sum that no third atom bridges at over 80°. Formation energies have the Fermi level at the method's own valence edge, and exchange atoms with fcc Pt. They leave out what the glass itself gained, where undoing the defect shows a gain. If the Pt held all the change, its formal valence would be the charge. An atom's spin or share is that in its Voronoi cell.", "charges_tried": ["+4", "+3", "+2", "+1", "0", "−1"], "site": "3 of 6", "place_angstrom": [2.55, 7.55, 7.54], "the_host_cells_atoms_by_number_of_bonds_in_r2scan": {"Hf": {"5": 1, "6": 13, "7": 21, "8": 1}, "O": {"2": 1, "3": 49, "4": 21, "5": 1}}, "structure_before_relaxing_made_from_the_r2scan_host": {"lattice_angstrom": [[10.938, -0.028, -0.03], [-0.025, 11.198, -0.152], [-0.032, -0.155, 10.97]], "positions_angstrom": {"Hf1": [6.68, 6.66, 3.52], "Hf2": [5.98, 1.16, 1.39], "Hf3": [10.53, 9.28, 6.73], "Hf4": [8.79, 0.35, 9.76], "Hf5": [5.12, 8.15, 1.07], "Hf6": [5.06, 5.29, 9.14], "Hf7": [2.03, 9.23, 1.51], "Hf8": [10.78, 1.2, 7.3], "Hf9": [0.88, 11.02, 4.26], "Hf10": [2.1, 4.07, 8.31], "Hf11": [7.64, 8.37, 9.2], "Hf12": [6.44, 10.15, 6.79], "Hf13": [2.28, 2.23, 1.56], "Hf14": [10.41, 8.07, 0.11], "Hf15": [1.04, 5.84, 5.53], "Hf16": [5.57, 2.1, 8.78], "Hf17": [10.15, 6.3, 8.27], "Hf18": [4.31, 5.18, 5.21], "Hf19": [4.87, 4.41, 1.29], "Hf20": [6.79, 6.37, 6.71], "Hf21": [10.22, 4.42, 2.96], "Hf22": [9.7, 7.99, 3.35], "Hf23": [2.2, 5.89, 10.92], "Hf24": [1.15, -0.02, 10.28], "Hf25": [4.48, 10.11, 9.85], "Hf26": [7.17, 3.62, 3.73], "Hf27": [3.73, 8.35, 4.34], "Hf28": [1.99, 2.65, 5.27], "Hf29": [8.8, 1.16, 4.87], "Hf30": [8.14, 5.59, 0.51], "Hf31": [3.17, 10.43, 6.83], "Hf32": [6.45, 10.24, 3.34], "Hf33": [9.12, 10.87, 1.59], "Hf34": [5.0, 1.33, 5.14], "Hf35": [8.44, 3.49, 8.12], "Hf36": [10.64, 3.07, 10.77], "O37": [4.13, 3.11, 4.81], "O38": [10.12, 0.3, 3.44], "O39": [2.72, 10.81, 8.86], "O40": [5.93, 8.7, 10.24], "O41": [3.45, 8.84, 10.97], "O42": [2.77, 8.72, 6.07], "O43": [6.44, 3.84, 8.11], "O44": [6.55, 6.6, 8.76], "O45": [6.88, 2.2, 5.1], "O46": [9.47, 10.98, 6.2], "O47": [2.85, 4.48, 1.15], "O48": [9.28, 4.02, 1.08], "O49": [10.67, 6.25, 3.95], "O50": [9.57, 6.83, 1.56], "O51": [7.49, 10.39, 8.51], "O52": [5.23, 0.78, 10.31], "O53": [7.72, 0.53, 11.42], "O54": [2.3, 9.81, 3.5], "O55": [0.19, 7.32, 6.65], "O56": [2.79, 6.46, 4.64], "O57": [10.61, 10.83, 8.56], "O58": [3.47, 7.97, 2.3], "O59": [5.57, 10.28, 1.34], "O60": [8.95, 9.64, -0.3], "O61": [5.37, 0.91, 7.2], "O62": [8.14, 7.46, 4.57], "O63": [7.1, 8.33, 7.02], "O64": [10.7, 9.17, 4.68], "O65": [1.09, 4.36, 10.06], "O66": [9.1, 3.02, 3.86], "O67": [0.47, 6.8, 9.77], "O68": [8.19, 9.33, 2.62], "O69": [4.89, 10.07, 5.2], "O70": [5.29, 7.09, 5.11], "O71": [1.27, 7.32, 1.15], "O72": [0.41, 4.92, 7.39], "O73": [1.51, 1.97, 10.61], "O74": [8.54, 5.43, 7.22], "O75": [4.37, 6.29, 0.14], "O76": [7.69, 0.67, 2.88], "O77": [10.01, 2.09, 9.04], "O78": [4.01, 3.38, 8.98], "O79": [9.32, 4.5, 9.63], "O80": [0.77, 4.07, 4.46], "O81": [5.13, 5.16, 3.13], "O82": [9.46, 8.28, 8.15], "O83": [4.26, 2.41, 1.27], "O84": [7.54, 1.86, 9.11], "O85": [6.68, 6.8, 1.4], "O86": [0.9, 9.48, -0.3], "O87": [7.26, 10.9, 5.1], "O88": [6.61, 5.03, 5.09], "O89": [9.15, 2.34, 6.62], "O90": [2.61, 4.49, 6.27], "O91": [5.66, 8.41, 3.12], "O92": [1.95, 1.58, 3.46], "O93": [3.05, 0.81, 5.67], "O94": [2.23, 11.33, 0.97], "O95": [5.2, 0.71, 3.31], "O96": [0.23, 1.56, 5.35], "O97": [3.02, 5.78, 8.99], "O98": [1.09, 10.68, 6.47], "O99": [4.92, 5.58, 7.08], "O100": [10.31, 0.84, 0.31], "O101": [0.56, 3.38, 1.78], "O102": [10.72, 9.29, 1.93], "O103": [6.3, 4.62, -0.23], "O104": [8.11, 5.24, 2.87], "O105": [4.79, 9.66, 7.92], "O106": [6.48, 3.09, 1.97], "O107": [8.74, 6.89, 10.13], "O108": [1.59, 2.31, 7.4], "Pt109": [2.55, 7.55, 7.54]}}, "gap_in_hse06_ev": 5.76, "gap_in_r2scan_ev": 4.62, "levels": [{"charges": "+4/+3", "above_valence_edge_in_hse06_ev": 0.4, "below_conduction_edge_in_hse06_ev": 5.36, "above_valence_edge_in_r2scan_ev": -0.14}, {"charges": "+3/+2", "above_valence_edge_in_hse06_ev": 1.13, "below_conduction_edge_in_hse06_ev": 4.63, "above_valence_edge_in_r2scan_ev": 0.52}, {"charges": "+2/+1", "above_valence_edge_in_hse06_ev": 2.34, "below_conduction_edge_in_hse06_ev": 3.41, "above_valence_edge_in_r2scan_ev": 1.5}, {"charges": "+1/0", "above_valence_edge_in_hse06_ev": 2.54, "below_conduction_edge_in_hse06_ev": 3.21, "above_valence_edge_in_r2scan_ev": 1.69}, {"charges": "0/−1", "above_valence_edge_in_hse06_ev": 4.89, "below_conduction_edge_in_hse06_ev": 0.87, "above_valence_edge_in_r2scan_ev": 3.97}], "vertical_levels": [{"from_charge": "+4", "to_charge": "+3", "above_valence_edge_in_hse06_ev": 1.53, "below_conduction_edge_in_hse06_ev": 4.23}, {"from_charge": "+3", "to_charge": "+4", "above_valence_edge_in_hse06_ev": -0.6, "below_conduction_edge_in_hse06_ev": 6.36, "notes_on_hse06": ["Here it lies within the valence band."]}, {"from_charge": "+3", "to_charge": "+2", "above_valence_edge_in_hse06_ev": 2.19, "below_conduction_edge_in_hse06_ev": 3.57}, {"from_charge": "+2", "to_charge": "+3", "above_valence_edge_in_hse06_ev": 0.09, "below_conduction_edge_in_hse06_ev": 5.67}, {"from_charge": "+2", "to_charge": "+1", "above_valence_edge_in_hse06_ev": 4.04, "below_conduction_edge_in_hse06_ev": 1.71}, {"from_charge": "+1", "to_charge": "+2", "above_valence_edge_in_hse06_ev": 0.87, "below_conduction_edge_in_hse06_ev": 4.89}, {"from_charge": "+1", "to_charge": "0", "above_valence_edge_in_hse06_ev": 4.11, "below_conduction_edge_in_hse06_ev": 1.65}, {"from_charge": "0", "to_charge": "+1", "above_valence_edge_in_hse06_ev": 1.06, "below_conduction_edge_in_hse06_ev": 4.7}, {"from_charge": "−1", "to_charge": "0", "above_valence_edge_in_hse06_ev": 3.14, "below_conduction_edge_in_hse06_ev": 2.62}], "u_by_charge_in_hse06_ev": {"+3": 0.73, "+2": 1.21, "+1": 0.2, "0": 2.34}, "states_in_hse06": [{"charge": "+4", "unpaired_electrons": 0, "carriers": "on or beside the defect", "lowest_of_the_charges_tried_at_fermi_levels": "below 0.40 eV", "formation_energy_in_r2scan_ev": -1.9, "correction_included_in_hse06_ev": 2.58, "bonds_of_the_added_Pt": "O at 1.84, O at 1.90, O at 1.95, O at 2.03 Å", "other_minima": [{"uncorrected_energy_over_this_in_hse06_ev": 0.06, "unpaired_electrons": 2}, {"uncorrected_energy_over_this_in_hse06_ev": 0.11, "unpaired_electrons": 0}], "unpaired_electrons_tried_in_either_method": [0, 2, 4], "starts": {"HSE06": 3, "r²SCAN": 20}, "largest_force_ev_per_angstrom": 0.018, "relaxed_positions_of_atoms_that_moved_over_0.15_angstrom": {"Hf6": [5.23, 5.33, 9.15], "Hf17": [10.0, 6.13, 8.34], "Hf23": [2.28, 5.84, 11.07], "Hf31": [3.18, 10.6, 6.96], "O39": [2.76, 10.96, 8.94], "O42": [2.81, 8.52, 6.7], "O44": [6.77, 6.52, 8.75], "O55": [0.55, 7.47, 6.77], "O61": [5.21, 0.93, 7.23], "O63": [6.95, 8.34, 7.04], "O67": [0.67, 7.02, 9.41], "O69": [4.65, 9.96, 5.39], "O74": [8.57, 5.32, 7.11], "O78": [3.97, 3.57, 9.05], "O82": [9.34, 8.07, 7.92], "O84": [7.46, 1.78, 9.0], "O87": [7.07, 10.93, 5.11], "O97": [2.95, 6.09, 8.98], "O105": [4.77, 9.75, 8.05], "O107": [8.91, 6.88, 10.11], "Pt109": [2.07, 7.45, 7.99]}}, {"charge": "+3", "unpaired_electrons": 1, "carriers": "on or beside the defect", "lowest_of_the_charges_tried_at_fermi_levels": "above 0.40 eV and below 1.13 eV", "formation_energy_in_r2scan_ev": -2.04, "correction_included_in_hse06_ev": 1.67, "bonds_of_the_added_Pt": "O at 1.95, O at 1.97, O at 2.02, O at 2.07 Å", "atoms_with_most_spin": [{"atom": "Pt109", "spin": 0.58}, {"atom": "O42", "spin": 0.17, "from_the_added_atom_angstrom": 2.0, "bonds": "Pt at 1.95, Hf at 2.08, Hf at 2.32 Å"}, {"atom": "O97", "spin": 0.11, "from_the_added_atom_angstrom": 2.0, "bonds": "Pt at 2.02, Hf at 2.19, Hf at 2.27, Hf at 2.30 Å"}], "unpaired_electrons_tried_in_either_method": [1, 3], "starts": {"HSE06": 1, "r²SCAN": 17}, "largest_force_ev_per_angstrom": 0.022, "relaxed_positions_of_atoms_that_moved_over_0.15_angstrom": {"Hf3": [10.39, 9.36, 6.75], "Hf17": [10.02, 6.16, 8.32], "O42": [2.91, 8.45, 6.5], "O44": [6.72, 6.55, 8.73], "O54": [2.26, 9.71, 3.62], "O55": [0.47, 7.49, 6.68], "O67": [0.68, 6.97, 9.44], "O69": [4.71, 10.02, 5.34], "O78": [3.99, 3.55, 9.04], "O82": [9.36, 8.11, 7.98], "O87": [7.1, 10.94, 5.1], "O97": [3.04, 6.07, 8.94], "Pt109": [2.0, 7.46, 7.92]}}, {"charge": "+2", "unpaired_electrons": 0, "carriers": "on or beside the defect", "lowest_of_the_charges_tried_at_fermi_levels": "above 1.13 eV and below 2.34 eV", "formation_energy_in_r2scan_ev": -1.51, "correction_included_in_hse06_ev": 0.94, "bonds_of_the_added_Pt": "O at 2.00, O at 2.07, O at 2.08, O at 2.19 Å", "other_minima": [{"uncorrected_energy_over_this_in_hse06_ev": 0.75, "unpaired_electrons": 2}], "unpaired_electrons_tried_in_either_method": [0, 2], "starts": {"HSE06": 2, "r²SCAN": 17}, "largest_force_ev_per_angstrom": 0.005, "relaxed_positions_of_atoms_that_moved_over_0.15_angstrom": {"Hf17": [10.03, 6.19, 8.29], "O42": [2.87, 8.44, 6.36], "O48": [9.37, 4.12, 1.02], "O55": [0.32, 7.47, 6.59], "O67": [0.65, 6.94, 9.48], "O69": [4.73, 10.04, 5.33], "O79": [9.42, 4.52, 9.5], "O82": [9.39, 8.16, 8.05], "O93": [3.09, 0.85, 5.82], "O97": [3.08, 6.02, 8.96], "Pt109": [1.86, 7.48, 7.88]}}, {"charge": "+1", "unpaired_electrons": 1, "carriers": "on or beside the defect", "lowest_of_the_charges_tried_at_fermi_levels": "above 2.34 eV and below 2.54 eV", "formation_energy_in_r2scan_ev": -0.01, "correction_included_in_hse06_ev": 0.4, "bonds_of_the_added_Pt": "O at 2.06, O at 2.12, O at 2.23 Å", "atoms_with_most_spin": [{"atom": "Pt109", "spin": 0.71}, {"atom": "O55", "spin": 0.19, "from_the_added_atom_angstrom": 2.2, "bonds": "Hf at 2.06, Hf at 2.13, Hf at 2.23, Pt at 2.23 Å"}], "other_minima": [{"uncorrected_energy_over_this_in_hse06_ev": 0.1, "unpaired_electrons": 1}], "unpaired_electrons_tried_in_either_method": [1, 3], "starts": {"HSE06": 2, "r²SCAN": 14}, "largest_force_ev_per_angstrom": 0.048, "relaxed_positions_of_atoms_that_moved_over_0.15_angstrom": {"O42": [2.76, 8.6, 6.25], "O55": [0.03, 7.26, 6.5], "O67": [0.63, 7.04, 9.49], "O69": [4.77, 10.04, 5.29], "Pt109": [1.7, 7.85, 7.85]}}, {"charge": "0", "unpaired_electrons": 0, "carriers": "on or beside the defect", "lowest_of_the_charges_tried_at_fermi_levels": "above 2.54 eV and below 4.89 eV", "formation_energy_in_r2scan_ev": 1.68, "bonds_of_the_added_Pt": "O at 2.04, O at 2.12, Hf at 2.70 Å", "unpaired_electrons_tried_in_either_method": [0, 2], "starts": {"HSE06": 1, "r²SCAN": 19}, "largest_force_ev_per_angstrom": 0.017, "relaxed_positions_of_atoms_that_moved_over_0.15_angstrom": {"Hf3": [10.58, 9.14, 6.67], "O39": [2.78, 10.95, 8.89], "O42": [2.78, 8.59, 6.21], "O49": [10.75, 6.22, 3.75], "O50": [9.53, 6.94, 1.46], "O55": [-0.45, 7.1, 6.28], "O67": [0.64, 7.06, 9.43], "Pt109": [1.73, 7.9, 7.83]}}, {"charge": "−1", "unpaired_electrons": 1, "carriers": "on or beside the defect", "lowest_of_the_charges_tried_at_fermi_levels": "above 4.89 eV", "formation_energy_in_r2scan_ev": 5.65, "correction_included_in_hse06_ev": -0.23, "bonds_of_the_added_Pt": "O at 2.17, Hf at 2.65, Hf at 3.12 Å", "atoms_with_most_spin": [{"atom": "Pt109", "spin": 0.6}, {"atom": "O42", "spin": 0.12, "from_the_added_atom_angstrom": 2.2, "bonds": "Hf at 1.95, Hf at 1.99, Pt at 2.17 Å"}], "unpaired_electrons_tried_in_either_method": [1], "starts": {"HSE06": 1, "r²SCAN": 20}, "largest_force_ev_per_angstrom": 0.039, "relaxed_positions_of_atoms_that_moved_over_0.15_angstrom": {"Hf3": [10.62, 9.12, 6.75], "O39": [2.78, 10.96, 8.92], "O42": [2.92, 8.74, 6.01], "O49": [10.75, 6.24, 3.79], "O55": [-0.47, 7.11, 6.32], "Pt109": [1.85, 7.93, 7.73]}}]}